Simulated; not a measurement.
{"formula": "C11H10ClCuN3O2", "space_group": "P-1", "property": "refractive index and optical absorption", "method": {"name": "r²SCAN+rVV10 by independent particles, moved to HSE06's gap, without excitons, local fields, phonons or spin–orbit coupling", "program": "dft", "known_error": "We have no test on magnets, and in our tests on 54 other crystals with direct gaps over 1.2 eV, it missed the refractive index measured below the gap by 3% on average."}, "notes": ["The onsets share the error of HSE06's gap. In our tests on nine magnetic oxides of copper, HSE06's gap was always wider than the measured one, by 1.4 eV on average.", "Coordinates of k are in the reciprocal axes of the conventional cell.", "The remaining notes are on the crystal's structure and ground state.", "r²SCAN binds monovalent Cu in oxides too weakly against divalent Cu and the metal, by about 0.1 eV for each Cu atom in our test against measurement. So it makes Cu₂O unstable against CuO and Cu, though the real one is stable. r²SCAN binds monovalent Cu in halides too weakly against divalent Cu and the metal, by 0.3 to 0.5 eV for each Cu atom in our tests against measurement. So it makes the real CuCl, CuBr and CuI unstable, and halides with less Cu too stable.", "Without a U, the gap in r²SCAN+rVV10 of a compound with moments on an open d shell can be several times too narrow.", "r²SCAN+rVV10 can choose the wrong magnetic order, or give one to a crystal that really has none."], "caution": "Some of these results are doubtful; see the notes after them.", "values": {"refractive_index_at_long_wavelengths": 1.81, "electronic_permittivity": 3.26, "refractive_index_at_589_nm": 1.85, "refractive_index_at_589_nm_by_polarisation": {"at 26° from a": 1.56, "at 50° from c": 1.91, "at 40° from c": 2.06}, "birefringence_at_long_wavelengths": 0.444, "birefringence_at_589_nm": 0.496, "abbe_number": 23, "onset_of_direct_absorption_at_1_per_μm_eV": 3.84, "onset_above_band_gap_eV": 0.81, "onset_of_direct_absorption_at_10_per_μm_eV": 4.77, "direct_absorption_at_589_nm_per_μm": 0, "efficiency_of_an_ideal_solar_cell_0.5_μm_thick_by_direct_absorption_percent": 1.1}, "structure": {"cell": {"a": 6.991, "b": 8.94, "c": 9.655, "alpha": 72.07, "beta": 82.18, "gamma": 74.12}, "sites": [["Cu", "2i", 0.1464, 0.1932, 0.2803], ["C", "2i", 0.0105, 0.2875, 0.538], ["C", "2i", 0.0132, 0.7147, 0.3178], ["C", "2i", 0.0825, 0.1451, 0.7845], ["C", "2i", 0.0936, 0.6385, 0.8917], ["C", "2i", 0.1979, 0.0161, 0.7384], ["C", "2i", 0.2165, 0.0274, 0.5889], ["C", "2i", 0.356, 0.9343, 0.1653], ["C", "2i", 0.3766, 0.8639, 0.4157], ["C", "2i", 0.4595, 0.3303, 0.7143], ["C", "2i", 0.4692, 0.7849, 0.1569], ["C", "2i", 0.4949, 0.709, 0.4151], ["O", "2i", 0.0445, 0.2513, 0.075], ["O", "2i", 0.1016, 0.6223, 0.7652], ["N", "2i", 0.1228, 0.1614, 0.4908], ["N", "2i", 0.3093, 0.9748, 0.2919], ["N", "2i", 0.3346, 0.8963, 0.5479], ["H", "2i", 0.0609, 0.6085, 0.5467], ["H", "2i", 0.0658, 0.1404, 0.8988], ["H", "2i", 0.1056, 0.6108, 0.2853], ["H", "2i", 0.2038, 0.5584, 0.9704], ["H", "2i", 0.277, 0.9056, 0.8132], ["H", "2i", 0.2974, 0.0294, 0.0698], ["H", "2i", 0.3678, 0.4485, 0.7175], ["H", "2i", 0.4065, 0.805, 0.6326], ["H", "2i", 0.4516, 0.375, 0.4821], ["H", "2i", 0.5016, 0.7573, 0.0531], ["Cl", "2i", 0.3958, 0.3556, 0.2021]], "relaxed_in": "r²SCAN+rVV10", "starting_structure": "a measured one from the Crystallography Open Database"}, "ground_state": {"method": "r²SCAN+rVV10", "program": "dft", "energy_above_hull_meV_per_atom": 224, "magnetic_order": "ferromagnetic", "kind_of_order_is_decided_in_this_method": false}, "notes_on_the_results": {"notes": ["Every transition is moved up by 1.67 eV, which makes the least direct gap 3.03 eV, as in HSE06. That is also its band gap.", "The transition across r²SCAN+rVV10's least direct gap, at the zone-boundary point k = (0.5, 0.5, 0), is forbidden or nearly so: its Kane energy 2|p|²/m is under 0.01 eV. The first transition at that point whose mean Kane energy is 1 eV or more lies 1.78 eV higher.", "Direct absorption that is under 1 per μm, but can still matter in a thick piece, begins at the least direct gap of 3.03 eV.", "Some polarisation reaches 1 per μm at 3.19 eV, and each has done so by 4.42 eV. But they don't all reach it at once until 4.80 eV.", "Up to 10 eV, the mean ε₂, smoothed by 0.1 eV, has 5 peaks, of which the lowest in energy and the most prominent are 0.31 at 3.9 eV, 4.5 at 5.2 eV, 2.7 at 6.6 eV and 2.4 at 7.5 eV.", "Sunlight (AM1.5G) offers 1.7 mA/cm² above the band gap of 3.03 eV, of which a film 500 nm thick on a mirror, with no reflection at its front, absorbs 0.4. With only the radiative loss of a perfect absorber with that gap, a film's efficiency would be 1.1%. That is as uncertain as the absorption near the edge.", "The shift exceeds the gap that it corrects, so the strength of the absorption near the edge is uncertain. Where that absorption is strong, the index is uncertain too, even at long wavelengths. In a magnet one shift for all transitions is crude, and those within an ion's own shell, which colour many such crystals, are missing. Local fields, which are strong in a molecule or a molecular ion, would lower the index most along its bonds, and can halve the birefringence, though they hardly changed a carbonate's.", "The remaining notes are on the crystal's structure and ground state.", "Its volume ends 7% smaller than in the measured structure from which it began. The calculation leaves out thermal and zero-point expansion.", "The magnetic order is undecided, since the lowest states are too close to rank with confidence.", "The gap depends on the order: in r²SCAN+rVV10 and on the same k-points, another state, with opposed spins and no net moment, has a gap that is 0.07 eV wider."]}, "run_times": {"this_property": ["HSE06 single point with band energies (56 atoms, 12 k-points, bands at 6 k-points, spin-polarised): 53 s on 16 vCPUs (AMD EPYC).", "r²SCAN+rVV10 single point with independent-particle optics (56 atoms, 80 k-points, 40-point k-mesh for the optics, 242 bands, k·p interpolation between the k-points, spin-polarised): 1.8 min on 16 vCPUs (AMD EPYC).", "r²SCAN+rVV10 single point with independent-particle optics (56 atoms, 80 k-points, 1 k-point for the optics, 67 empty bands, spin-polarised): 2.4 min on 16 vCPUs (AMD EPYC).", "Together these used 81 vCPU-minutes."]}}